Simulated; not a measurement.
{"formula": "Rb2NiIO6", "space_group": "C2/m", "property": "orbital make-up of the electronic states", "method": {"name": "r²SCAN, with Löwdin's projections of the states", "program": "our DFT code", "known_error": "In our tests on 61 crystals, our DFT code and VASP agreed within 0.05 eV on a centre and 1 point on a share nine times in ten, but another choice of orbitals often changes a share by 10 to 60% of itself, and typically moves a centre by 0.1 eV, or by 0.3 for an early metal's d and 0.7 for a metal's p."}, "notes": ["Our DFT code projects the states on free atoms' orbitals, made orthogonal by Löwdin's method, and our own script averages over energy, so counts and shares are approximate.", "A shell's centre is the mean energy of the middle 80% of its filled states, over all its element's atoms, and its marks are the means around their 10% and 90% points. Its count includes its share of the bonds, so a formally empty shell has one too.", "What a shell has below the lowest energy that is counted, as in the 2s bands of N, O and F, is left out, so its count can be short.", "Energies are from the valence-band top, and states are counted down to −12 eV, or −17 for Rb 4p. A shell may have gaps between its marks, so its centre is a mean and needn't be a level. Weight in a distant band can pull a mark far out, and the centre too.", "The shares of the highest filled and the lowest empty state are means over any states that are degenerate with them. Those within 0.3 eV can differ, since a flatter band nearby can outweigh that state.", "The rest of the states lies in shells that aren't named, such as most elements' outer s, or in no orbital, as between the atoms. Most metals' empty p shells aren't projected on, so their neighbours' counts and shares take in part of that weight.", "These states are calculated without spin–orbit coupling, which would split I 5p and Rb 4p.", "The remaining notes are on the crystal's structure and ground state.", "r²SCAN can choose the wrong magnetic order, or give one to a crystal that really has none."], "caution": "The crystal's structure or ground state is in some doubt; see the notes after the results.", "structure": {"cell": {"a": 10.738, "b": 6.043, "c": 5.151, "beta": 94.1}, "sites": [["Rb", "4i", 0.3299, 0, 0.7939], ["Ni", "2a", 0, 0, 0], ["I", "2c", 0, 0, 0.5], ["O", "4i", 0.1446, 0, 0.3202], ["O", "8j", 0.0611, 0.2062, 0.7606]], "relaxed_in": "r²SCAN", "starting_structure": "a calculated one from the Alexandria database"}, "values": {"filled_shells": {"Rb 4p": {"electrons_per_atom": 6.0, "centre_eV": -9.13, "lower_mark_eV": -9.3, "upper_mark_eV": -9.0}, "Ni 3d": {"electrons_per_atom": 8.1, "centre_eV": -2.37, "lower_mark_eV": -4.8, "upper_mark_eV": -0.7}, "I 5p": {"electrons_per_atom": 1.4, "centre_eV": -6.36, "lower_mark_eV": -6.9, "upper_mark_eV": -5.0}, "O 2p": {"electrons_per_atom": 5.0, "centre_eV": -2.82, "lower_mark_eV": -6.1, "upper_mark_eV": -0.9}}, "shares_within_0.3_eV_of_the_valence_band_top_percent": {"O 2p": 65, "Ni 3d": 33, "the rest": 2}, "shares_within_0.3_eV_of_the_conduction_band_bottom_percent": {"O 2p": 52, "Ni 3d": 44, "I 5p": 1, "the rest": 3}, "shares_of_the_highest_filled_state_percent": {"O 2p": 68, "Ni 3d": 30, "the rest": 2}, "shares_of_the_lowest_empty_state_percent": {"O 2p": 49, "Ni 3d": 46, "I 5p": 1, "the rest": 4}}, "ground_state": {"method": "r²SCAN", "program": "our DFT code", "energy_above_hull_meV_per_atom": 69, "magnetic_order": "antiferromagnetic"}, "notes_on_the_results": {"notes": ["The highest energy at which Rb 4p holds most of the states is −8.93 eV, and the next band begins 1.80 eV above that.", "The remaining notes are on the crystal's structure and ground state.", "The crystal's relaxation began in space group P-3m1 with 10 atoms in the primitive cell, and didn't keep that symmetry.", "Without a U, the gap in r²SCAN of a compound with moments on an open d shell can be several times too narrow."]}, "run_times": {"this_property": ["Our DFT code, r²SCAN single point with density of states (20 atoms, 75 k-points, 726-point k-mesh for the density of states, spin-polarised): 1.7 min on 16 vCPUs (Intel Xeon)."]}}